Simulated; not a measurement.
{"formula": "RbH2PO4", "space_group": "Fdd2", "property": "phonon spectrum", "method": {"name": "harmonic phonons by finite displacements in r²SCAN", "program": "The DFT code for the forces and phonopy 4.13 for the dynamical matrices, with our own scripts for the force constants, their interpolation and the sums", "known_error": "In our tests of r²SCAN on insulators without moments, the highest optical frequency at Γ, without any longitudinal shift, was typically 1.3% from the measured one (91 crystals) and the entropy at 298 K 1.2% (62), with nine in ten within about 6 and 4%, but one soft polar mode was 30% too low. Those tests had phonopy's usual interpolation, and not this one, which hasn't been tested against measurement. It's least sure for the softest sound waves, which it can make too stiff or too soft, and so for the displacements, above all in layers, chains or molecules."}, "notes": ["The force constants are from frozen waves at 5 distinct wavevectors, on a superlattice that is at least 12 Å across. One further wave was calculated apart, and the interpolation doesn't use it.", "The LO–TO splitting is from Born charges and ε∞ found by perturbation theory with r²SCAN.", "The optical frequencies at Γ are without the shift of the longitudinal modes.", "The sums over the modes are given whether or not the crystal survives to each temperature, and leave out anharmonicity and thermal expansion.", "An instability between the calculated wavevectors could be missed, as could a weak one to a uniform strain.", "The Debye temperature is that of a Debye spectrum with the same mean frequency, and can lie far from the usual one, which rests on the sound waves.", "Wavevectors q are in the reciprocal axes of the conventional cell.", "The remaining notes are on the crystal's structure and ground state.", "The gap in r²SCAN is typically 20 to 30% too narrow, by our tests."], "structure": {"cell": {"a": 10.739, "b": 10.878, "c": 7.285}, "sites": [["Rb", "8a", 0, 0, 0], ["H", "16b", 0.0708, 0.2095, 0.6346], ["P", "8a", 0, 0, 0.5187], ["O", "16b", 0.0289, 0.3856, 0.1287], ["O", "16b", 0.1138, 0.0288, 0.3873]], "relaxed_in": "r²SCAN", "starting_structure": "a calculated one from the Materials Project"}, "values": {"has_imaginary_modes": false, "highest_frequency_cm-1": 2635, "optical_frequencies_at_gamma_cm-1": [76, 78, 81, 84, 85, 100, 107, 123, 126, 157, 189, 197, 207, 245, 258, 353, 353, 388, 462, 478, 500, 514, 524, 554, 566, 861, 898, 927, 943, 985, 1019, 1052, 1054, 1055, 1086, 1119, 1133, 1298, 1304, 1318, 1327, 2464, 2468, 2469, 2630], "highest_longitudinal_frequency_at_gamma_cm-1": 2633, "frequencies_at_zone_boundary_cm-1": {"q = (0, 0, 1)": [35, 35, 60, 60, 76, 76, 84, 84, 124, 124, 125, 125, 145, 145, 239, 239, 245, 245, 354, 354, 441, 441, 497, 497, 524, 524, 555, 555, 881, 881, 940, 940, 1015, 1015, 1037, 1037, 1086, 1086, 1141, 1141, 1306, 1306, 1319, 1319, 2459, 2459, 2613, 2613], "q = (1/2, 1/2, 1/2)": [46, 54, 66, 71, 83, 91, 93, 102, 103, 110, 118, 125, 153, 165, 189, 235, 249, 261, 347, 349, 414, 452, 487, 509, 517, 538, 545, 567, 870, 892, 934, 947, 1005, 1021, 1037, 1046, 1067, 1089, 1141, 1152, 1304, 1305, 1318, 1329, 2464, 2477, 2555, 2623], "q = (1, 0, 0)": [55, 55, 68, 68, 77, 77, 88, 88, 120, 120, 130, 130, 149, 149, 210, 210, 257, 257, 350, 350, 432, 432, 506, 506, 529, 529, 564, 564, 878, 878, 949, 949, 1012, 1012, 1056, 1056, 1066, 1066, 1139, 1139, 1309, 1309, 1318, 1318, 2463, 2463, 2622, 2622], "q = (0, 1, 0)": [55, 55, 69, 69, 76, 76, 92, 92, 118, 118, 122, 122, 173, 173, 188, 188, 261, 261, 355, 355, 430, 430, 489, 489, 522, 522, 560, 560, 879, 879, 939, 939, 1012, 1012, 1036, 1036, 1071, 1071, 1164, 1164, 1301, 1301, 1330, 1330, 2468, 2468, 2616, 2616]}, "dispersion_cm-1": {"(ζ, 0, 0)": {"ζ = 0": [0, 0, 0, 76, 78, 81, 85, 91, 100, 115, 123, 126, 157, 189, 197, 207, 245, 294, 353, 353, 388, 462, 499, 500, 514, 554, 566, 568, 861, 898, 943, 958, 985, 1019, 1052, 1055, 1073, 1086, 1119, 1134, 1298, 1304, 1327, 1330, 2464, 2469, 2630, 2633], "ζ = 1/2*": [30, 50, 52, 72, 73, 79, 89, 94, 106, 117, 123, 130, 154, 162, 191, 237, 245, 270, 351, 352, 405, 454, 500, 510, 513, 547, 564, 566, 865, 892, 945, 954, 995, 1020, 1054, 1055, 1070, 1076, 1128, 1138, 1301, 1306, 1324, 1325, 2463, 2466, 2626, 2628], "ζ = 1": [55, 55, 68, 68, 77, 77, 88, 88, 120, 120, 130, 130, 149, 149, 210, 210, 257, 257, 350, 350, 432, 432, 506, 506, 529, 529, 564, 564, 878, 878, 949, 949, 1012, 1012, 1056, 1056, 1066, 1066, 1139, 1139, 1309, 1309, 1318, 1318, 2463, 2463, 2622, 2622]}, "(0, ζ, 0)": {"ζ = 0": [0, 0, 0, 76, 78, 81, 84, 89, 107, 112, 123, 126, 157, 191, 197, 245, 250, 258, 353, 353, 388, 462, 478, 500, 516, 524, 554, 567, 861, 898, 927, 943, 985, 1019, 1052, 1054, 1058, 1086, 1133, 1188, 1298, 1304, 1318, 1348, 2468, 2469, 2623, 2630], "ζ = 1/2*": [30, 50, 50, 75, 75, 76, 89, 98, 107, 111, 123, 126, 155, 185, 187, 224, 254, 262, 354, 354, 402, 453, 484, 496, 520, 522, 556, 564, 866, 893, 931, 942, 995, 1023, 1035, 1051, 1056, 1088, 1142, 1181, 1299, 1303, 1321, 1342, 2467, 2470, 2618, 2626], "ζ = 1": [55, 55, 69, 69, 76, 76, 92, 92, 118, 118, 122, 122, 173, 173, 188, 188, 261, 261, 355, 355, 430, 430, 489, 489, 522, 522, 560, 560, 879, 879, 939, 939, 1012, 1012, 1036, 1036, 1071, 1071, 1164, 1164, 1301, 1301, 1330, 1330, 2468, 2468, 2616, 2616]}, "(0, 0, ζ)": {"ζ = 0": [0, 0, 0, 76, 78, 81, 84, 85, 100, 107, 126, 143, 157, 189, 197, 207, 258, 265, 353, 364, 388, 462, 478, 514, 514, 524, 554, 566, 861, 903, 927, 943, 1000, 1019, 1054, 1055, 1086, 1115, 1119, 1133, 1304, 1308, 1318, 1327, 2464, 2468, 2483, 2630], "ζ = 1/2*": [40, 42, 56, 58, 85, 88, 92, 94, 108, 117, 117, 118, 152, 172, 214, 219, 255, 261, 347, 352, 407, 460, 484, 510, 513, 534, 548, 563, 866, 898, 931, 945, 1003, 1022, 1045, 1046, 1083, 1103, 1125, 1142, 1304, 1307, 1314, 1325, 2461, 2461, 2523, 2635], "ζ = 1": [35, 35, 60, 60, 76, 76, 84, 84, 124, 124, 125, 125, 145, 145, 239, 239, 245, 245, 354, 354, 441, 441, 497, 497, 524, 524, 555, 555, 881, 881, 940, 940, 1015, 1015, 1037, 1037, 1086, 1086, 1141, 1141, 1306, 1306, 1319, 1319, 2459, 2459, 2613, 2613]}}, "density_of_states": {"bin_width_cm-1": 200, "percent_of_modes": [31, 11, 17, 0, 9, 16, 8, 0, 0, 0, 0, 0, 6, 3]}, "mean_frequency_cm-1": 721, "mean_frequency_by_element_cm-1": {"Rb": 79, "H": 1547, "P": 623, "O": 493}, "debye_temperature_of_the_mean_frequency_K": 1384, "widest_gap_cm-1": 1111, "branch_groups": [{"branches": 18, "range_cm-1": [0, 294], "kinetic_energy_percent": {"O": 54, "Rb": 33, "P": 11}}, {"branches": 2, "range_cm-1": [347, 364], "kinetic_energy_percent": {"O": 97}}, {"branches": 2, "range_cm-1": [388, 462], "kinetic_energy_percent": {"O": 92}}, {"branches": 6, "range_cm-1": [478, 568], "kinetic_energy_percent": {"O": 76, "P": 20}}, {"branches": 2, "range_cm-1": [861, 903], "kinetic_energy_percent": {"O": 89}}, {"branches": 2, "range_cm-1": [927, 958], "kinetic_energy_percent": {"O": 57, "P": 37}}, {"branches": 8, "range_cm-1": [985, 1188], "kinetic_energy_percent": {"H": 49, "O": 31, "P": 20}}, {"branches": 4, "range_cm-1": [1298, 1348], "kinetic_energy_percent": {"H": 91}}, {"branches": 2, "range_cm-1": [2459, 2477], "kinetic_energy_percent": {"H": 91}}, {"branches": 2, "range_cm-1": [2483, 2635], "kinetic_energy_percent": {"H": 93}}], "zero_point_energy_meV_per_atom": 134.2, "vibrational_free_energy_meV_per_atom": {"50 K": 134, "100 K": 131, "200 K": 121, "298 K": 106, "600 K": 32, "1000 K": -112}, "vibrational_entropy_J_per_K_mol_atoms": {"50 K": 2.4, "100 K": 6.4, "200 K": 12.7, "298 K": 17.7, "600 K": 29.1, "1000 K": 39.6}, "isochoric_heat_capacity_J_per_K_mol_atoms": {"50 K": 4.2, "100 K": 7.3, "200 K": 11.0, "298 K": 13.7, "600 K": 19.0, "1000 K": 21.9}, "isochoric_specific_heat_at_298_K_J_per_g_K": 0.602, "mean_on_site_force_constant_N_per_m": {"Rb": 37, "H": 171, "P": 1045, "O": 387}, "rms_displacement_along_one_axis_at_298_K_Å": {"Rb": 0.147, "H": 0.168, "P": 0.12, "O": 0.143}, "rms_displacement_along_one_axis_at_0_K_Å": {"Rb": 0.053, "H": 0.123, "P": 0.049, "O": 0.067}, "rms_displacement_by_axis_at_298_K_Å": {"Rb": {"a": 0.155, "b": 0.155, "c": 0.128}, "H": {"a": 0.165, "b": 0.166, "c": 0.172}, "P": {"a": 0.122, "b": 0.12, "c": 0.118}, "O": {"a": 0.141, "b": 0.14, "c": 0.148}}}, "ground_state": {"method": "r²SCAN", "program": "dft", "energy_above_hull_meV_per_atom": 0, "magnetic_order": "none"}, "notes_on_the_results": {"notes": ["For the interpolation, each force constant, apart from the dipoles' part, which is summed by Ewald's method, is shared among its pair's periodic images, with weights that fall as the seventh power of their distance, and the shares are then adjusted to meet Born and Huang's conditions of rotational invariance and zero stress. That leaves the modes at the superlattice's own wavevectors as they were calculated.", "Calculated apart, the lowest mode is 13 cm⁻¹ at q = (1/4, 1/4, 0), where the interpolation gives 10.", "The zone's boundary is listed only where a wave doubles the cell. The softest mode there has 52% of its kinetic energy on Rb, 33% on O and 14% on P.", "The dispersion's lines are in the reciprocal axes of the conventional cell, and run from Γ up to the wave that doubles the primitive cell. A point with * is interpolated, which is least sure for the lowest branches, and can make a real mode imaginary, or an imaginary one real. At ζ = 0 the longitudinal modes have their shift for that direction."]}, "run_times": {"this_property": ["r²SCAN single point, 28 runs (16 atoms): from 13 s (4×4×4 k-mesh) to 24 s (96 k-points) on 4 vCPUs (AMD EPYC), summing to 7.6 min.", "r²SCAN single point, 110 runs: from 8 s (32 atoms, 32 k-points) to 63 s (128 atoms, 12 k-points) on 16 vCPUs (AMD EPYC), summing to 33 min.", "r²SCAN DFPT permittivity and Born charges with their ground state (16 atoms, 45 k-points, further k-points of its own for the field's response): 12 s on 16 vCPUs (AMD EPYC).", "phonopy, phonon spectrum and thermal properties from given force constants (16 atoms): 4 s on 4 vCPUs (AMD EPYC).", "phonopy, phonon spectrum and thermal properties from given force constants (16 atoms): 28 s on 1 vCPU (Intel Xeon).", "phonopy, phonon density of states from given force constants (16 atoms): 10 s on 1 vCPU (Intel Xeon).", "phonopy, phonon dispersion from given force constants (16 atoms): 1 s on 1 vCPU (Intel Xeon).", "Together these used 9.5 vCPU-hours."]}}